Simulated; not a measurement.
{"formula": "Ag2Au7Ge2", "space_group": "Immm", "property": "relaxed structure and formation energy", "method": {"name": "r²SCAN", "program": "dft", "known_error": "On alloys and other crystals with few anions or none in our tests, it missed measured formation enthalpies by 0.05 eV per atom and volumes by 1.5% on average. Its competing phases and elements may have used any of our builds. Put on one zero, their energies agreed within 0.13 meV per atom in nine of ten, but about one magnetic run in fifty ended in another state."}, "notes": ["A learned potential took the relaxation's first steps, and DFT finished it. No distortion of lower symmetry was looked for, except any that an order of spins or orbitals brings, so the crystal may be unstable against one.", "The values with spin–orbit coupling rest on a further run, with no atom moved. All the others leave it out.", "The hull is built from a list of measured and predicted phases of these elements, in the same method. Most of those were relaxed by a learned potential and then loosely by DFT, which in a few left the potential's cell as it was.", "In our tests the cohesive energies of 22 transition metals missed by 0.4 eV per atom on average, and a compound carries its elements' errors in proportion.", "The states at the Fermi level are averaged over about 0.1 eV.", "A label such as Au1 counts that element's sites, in the structure's order.", "The formation energy is relative to fcc Ag, fcc Au and diamond Ge.", "Our list of phases has no other structure of this formula, so none was compared."], "structure": {"cell": {"a": 3.633, "b": 8.758, "c": 12.484}, "sites": [["Ag", "4i", 0, 0, 0.1971], ["Au", "2b", 0, 0.5, 0.5], ["Au", "4j", 0.5, 0, 0.381], ["Au", "8l", 0, 0.2534, 0.3402], ["Ge", "4g", 0, 0.247, 0]], "relaxed_in": "r²SCAN", "before_relaxation": {"source": "a calculated one from the Alexandria database", "space_group": "Immm", "cell": {"a": 3.661, "b": 8.882, "c": 12.616}, "sites": [["Ag", "4i", 0, 0, 0.1949], ["Au", "2b", 0, 0.5, 0.5], ["Au", "4j", 0.5, 0, 0.3785], ["Au", "8l", 0, 0.2533, 0.3401], ["Ge", "4g", 0, 0.2498, 0]]}}, "values": {"formation_energy_eV_per_atom": 0.051, "energy_above_hull_meV_per_atom": 95, "cohesive_energy_eV_per_atom": 3.35, "band_gap_eV": 0.0, "states_at_fermi_level_per_eV_per_atom": 0.28, "unenhanced_sommerfeld_coefficient_mJ_per_K2_per_mol_of_atoms": 0.66, "density_g_per_cm3": 14.55, "volume_Å3_per_atom": 18.06, "magnetic_order": "none", "formation_energy_with_spin_orbit_eV_per_atom": 0.052, "band_gap_with_spin_orbit_eV": 0.0, "states_at_fermi_level_with_spin_orbit_per_eV_per_atom": 0.28, "dimensions_of_bonding": 3, "is_polar": false, "nearest_neighbours_Å": {"Au–Ge": 2.67, "Ag–Au": 2.85}, "neighbours": {"Ag": "10 Au at 2.85 to 3.06 Å and 2 Ge at 3.28 Å", "Au1": "4 Ge at 2.82 Å, 4 Au at 2.94 Å and 4 Ag at 3.06 Å [distorted cuboctahedron]", "Au2": "2 Ge at 2.67 Å, 5 Au (4 at 2.91 and 1 at 2.97 Å) and 2 Ag at 2.93 Å", "Au3": "2 Ge at 2.70 Å, 3 Ag (1 at 2.85 and 2 at 2.86 Å) and 5 Au (2 at 2.89, 2 at 2.91 and 1 at 2.94 Å)", "Ge": "8 Au (2 at 2.67, 4 at 2.70 and 2 at 2.82 Å) and 2 Ag at 3.28 Å"}, "shortest_distances_of_other_pairs_Å": {"Ag–Ag": 3.63, "Ge–Ge": 3.63}, "lowest_mixture_of_other_formulas": [{"formula": "AgAu3", "space_group": "Pm-3m", "share_of_atoms": 0.654, "formation_energy_eV_per_atom": -0.06, "structure_is_from": "the Materials Project"}, {"formula": "Ge", "share_of_atoms": 0.182}, {"formula": "AgAu8", "space_group": "I4/mmm", "share_of_atoms": 0.164, "formation_energy_eV_per_atom": -0.028, "structure_is_from": "Alexandria"}], "energy_above_that_mixture_meV_per_atom": 95}, "notes_on_the_results": {"notes": ["No lower state came from starting with parallel or opposed spins."]}, "run_times": {"relaxation_and_ground_state": ["The learned potential PET-MAD, first guess at the structure, which DFT may not use (11 atoms): 16 s on 4 vCPUs (AMD EPYC).", "r²SCAN single point, 8 runs (11 atoms): from 15 s (192 k-points, light settings) to 47 s (432 k-points) on 4 vCPUs (Intel Xeon), summing to 4.0 min.", "r²SCAN single point, 4 runs (22 atoms, spin-polarised, light settings): from 17 s (96 k-points) to 26 s (80 k-points) on 16 vCPUs, summing to 86 s.", "r²SCAN relaxation (11 atoms, 216 k-points, 6 steps): 9 s on 16 vCPUs (AMD EPYC).", "r²SCAN single point with band energies (11 atoms, 288 k-points, bands at 206 k-points): 15 s on 16 vCPUs (Intel Xeon).", "r²SCAN single point with density of states (11 atoms, 128 k-points, 1,024-point k-mesh for the density of states): 8 s on 16 vCPUs (AMD EPYC).", "r²SCAN+SOC single point with density of states (11 atoms, 128 k-points, 1,024-point k-mesh for the density of states): 34 s on 16 vCPUs (AMD EPYC).", "Together these used 58 vCPU-minutes."]}}